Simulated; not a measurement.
{"case": "Pt in place of Ni at the interface of NiSi(001) on Si(001)", "method": "The results below are calculated by density functional theory, and not measured. Each follows the name of its functional. The learned potential PET-MAD relaxed 265 starting structures. From its lowest, r²SCAN in our DFT code (PAW, 500 eV, Gaussian smearing of 0.1 eV) relaxed 23 to 0.02 eV/Å on a shifted 3×2 k-mesh, and gave the listed sites' values on 5×4. The slab has a dipole correction. Its two ends are held, at the distance that PET-MAD's relaxation or else the clean cell gave, unless r²SCAN's stress across it was over 0.3 GPa and so reset that. HSE06, also in our DFT code, ran on the whole cell at r²SCAN's structures. Its value is its difference from r²SCAN on 3×2, added to r²SCAN's. Taking that on 2×2 instead moves the energies and shifts that are given by up to 0.02 eV. For 4 of HSE06's sites our DFT code warned that a state with a gap or unpaired electrons might lie lower, which wasn't pursued. Band edges are the bulk crystal's in the same functional, placed in the cell by the potential at its atoms. For the lower density, only each region's lowest site, and any undistorted rival of a distorted one, were relaxed again by r²SCAN in a wider cell, with spin where they had it and values on 2×3. The meshes leave a change of under about 0.03 eV between the densities unresolved. A site has spin only where a moment is given. Nothing has spin–orbit coupling.", "check_against_measurements": "This method failed its check against measurements: r²SCAN missed 14 segregation and partition energies at silicides and germanides by 0.46 eV (root mean square), against 0.28 eV for guessing zero, though nearly all of those rest on one study each and about half weren't at equilibrium. Its shifts at the lowest site missed 22 measured changes in the effective barrier, mostly at unknown densities of dopant, by 0.26 eV, against 0.29 eV for guessing no change, and had the right sign for only 11 of the 15 that were 0.1 eV or more. No measurement tested the segregation energy from the semiconductor's interior, which site is lowest, the barriers themselves, or any value in HSE06 or at the lower density.", "numerical_checks": "In 24 cases at contacts, r²SCAN single points in VASP came within 0.08 eV of our DFT code's for one segregation energy each and any shift, and a finer k-mesh moved those by up to 0.04 eV. A longer search found no lower site for that energy but for a form of Se in Si that only a dense sheet can take. A slab thinner by a fifth moved four dopants' energies at one contact by up to 0.07 eV from the semiconductor's interior and 0.13 eV from the metal's.", "limits": "This is one ordered interface at 0 K, with one dopant atom in each cell. It has no steps, dislocations, vacancies, clusters or second phases, which can dominate a real sample, and nothing tests whether so much of the dopant would dissolve.", "interface": "Calculated figures here are r²SCAN's, unless another method is named. NiSi (MnP type, space group Pnma, with a = 5.11, b = 3.35 and c = 5.57 Å before straining) is laid with its (001) face on Si(001), and its [2 1 0] direction along the semiconductor's [0 1 0]. The semiconductor has r²SCAN's own lattice, and the contact is strained to fit it, by +1.3% along that direction and +2.7% across it, with a shear strain of 0.5%. That leaves it under a mean tension of 3.5 GPa, which a relaxed film lacks. That stress lowers a dopant's energy inside the contact by about 0.11 eV for each 5 Å³ that it adds, and does the opposite for one that shrinks the crystal. This orientation was picked because it fits a small cell, and needn't be the one in which a real film grows. The Si ends in a plane of 5 Si (a whole one has 6), with 1 bond between those atoms. The next plane has 1 Ni, and the one over it 6 Si. At the interface, 1 Si and 1 Ni lie off the contact's own sites, and are counted with it. The bonds from the semiconductor to the contact, up to 1.2 times the sum of the covalent radii, are 8 Si–Ni of 2.30 to 2.79 Å and 7 Si–Si of 2.32 to 2.61 Å. The slab has 30 Å of the semiconductor under 17 Å of the contact. The contact's far face is held on the strained crystal's sites, and is bare. Hydrogen closes every bond of the semiconductor's far face. The learned potential PET-MAD searched over where each crystal ends and how the two lie, with single atoms of Ni and Si added or removed, and r²SCAN relaxed 10 of its lowest structures. The lowest of those was taken. Short anneals with that potential then found no lower arrangement of the same atoms, and in r²SCAN another is only 0.07 eV higher. The search may have missed a lower structure, and kept only abrupt ones, so any mixing or further reaction of the two crystals is left out. The structure wasn't compared with a measured one.", "definitions": "The segregation energy is that of the cell with Pt on the lowest site found at the interface, less that with it on the lowest found in one side's interior, both in place of Ni. It is negative where the dopant prefers the interface, which reaches from about 3.4 Å under the boundary to 3.7 Å over it. The boundary is the height at which Si, below, meets NiSi. The energies in sites count from that lowest site at the interface. Every cell is neutral and has one dopant, so in an interior too the dopants form a sheet. Its carriers can pass to the other side, 1 to 2 nm away, so that reference isn't a bulk crystal's at a set Fermi level. The shift is the doped cell's barrier for electrons less the clean cell's, from the electrostatic potential at the deep atoms of each side, so that it includes any band bending in the first 1 to 2 nm. The barrier for holes changes by as much the other way. A barrier lies between the Fermi level and a band edge of bulk Si, and is negative where the Fermi level is in that band. Pt was also tried in place of Si or as an interstitial, with DFT only where the potential put that near the lowest. Sites that replace different atoms are compared at the chemical potentials that the crystals Si and NiSi set.", "warnings": ["In r²SCAN the fit leaves NiSi under a mean tension of 3.5 GPa, which can move a misfitting dopant's energy there by tenths of an eV from a relaxed film's."], "dopant_density_in_1e14_per_cm2": 1.12, "segregation_energy_eV": {"from the interior of NiSi": {"r2SCAN": -0.27, "HSE06": -0.28}}, "electron_barrier_shift_eV": {"r2SCAN": -0.01, "HSE06": -0.01}, "lowest_site_at_the_interface": {"relaxed_in": "r2SCAN", "place": "the fourth atomic layer of NiSi", "sort": "in place of Ni", "height_over_the_boundary_A": 2.4, "neighbours": "6 Si at 2.44 to 2.56 Å and 4 Ni at 2.67 to 2.93 Å", "replaces_atom": 184}, "barriers_eV": {"r2SCAN": {"clean": {"for electrons": 0.67, "for holes": 0.11}, "doped": {"for electrons": 0.66, "for holes": 0.12}}, "HSE06": {"clean": {"for electrons": 0.9, "for holes": 0.25}, "doped": {"for electrons": 0.89, "for holes": 0.26}}}, "at_a_lower_density_in_r2SCAN": {"dopant_density_in_1e14_per_cm2": 0.56, "segregation_energy_eV": {"from the interior of NiSi": -0.27}, "electron_barrier_shift_eV": 0.0, "neighbours_at_the_interface": "6 Si at 2.44 to 2.57 Å and 4 Ni at 2.66 to 2.92 Å"}, "over_all_sorts_of_site_in_r2SCAN": {"lowest_sort": {"at the interface": "in place of Si", "inside Si": "in place of Si", "inside NiSi": "in place of Ni"}, "segregation_energy_eV": {"from the interior of Si": -2.13, "from the interior of NiSi": -0.33}, "electron_barrier_shift_eV": 0.0}, "sites": [{"relaxed_in": "r2SCAN", "place": "the interior of Si", "sort": "in place of Si", "height_over_the_boundary_A": -13.6, "neighbours": "4 Si at 2.33 to 2.35 Å", "replaces_atom": 74, "counts_as_the_interface": false, "energy_eV": {"r2SCAN": 2.07}, "raises_the_upper_ends_levels_against_the_lowers_by_eV": {"r2SCAN": 0.33}}, {"relaxed_in": "r2SCAN", "place": "the first atomic layer of NiSi", "sort": "in place of Ni", "height_over_the_boundary_A": 0.1, "neighbours": "5 Si at 2.36 to 2.44 Å and 2 Ni at 2.64 to 2.78 Å", "replaces_atom": 191, "counts_as_the_interface": true, "energy_eV": {"r2SCAN": 0.03, "HSE06": 0.07}, "electron_barrier_shift_eV": {"r2SCAN": 0.02, "HSE06": 0.03}}, {"relaxed_in": "r2SCAN", "place": "the first atomic layer of Si", "sort": "in place of Si", "height_over_the_boundary_A": 0.4, "neighbours": "5 Si at 2.37 to 2.72 Å and 2 Ni at 2.72 to 2.78 Å", "replaces_atom": 138, "moved_off_that_site_A": 0.5, "counts_as_the_interface": true, "energy_eV": {"r2SCAN": -0.06, "HSE06": 0.11}, "electron_barrier_shift_eV": {"r2SCAN": 0.0, "HSE06": 0.01}}, {"relaxed_in": "r2SCAN", "place": "the third atomic layer of NiSi", "sort": "in place of Ni", "height_over_the_boundary_A": 1.8, "neighbours": "6 Si at 2.40 to 2.51 Å and 3 Ni at 2.63 to 2.94 Å", "replaces_atom": 167, "counts_as_the_interface": true, "energy_eV": {"r2SCAN": 0.09}, "electron_barrier_shift_eV": {"r2SCAN": -0.04}}, {"relaxed_in": "r2SCAN", "place": "the third atomic layer of NiSi", "sort": "in place of Ni", "height_over_the_boundary_A": 1.9, "neighbours": "6 Si at 2.40 to 2.52 Å and 2 Ni at 2.66 to 2.75 Å", "replaces_atom": 175, "counts_as_the_interface": true, "energy_eV": {"r2SCAN": 0.03}, "electron_barrier_shift_eV": {"r2SCAN": 0.01}}, {"relaxed_in": "r2SCAN", "place": "the fourth atomic layer of NiSi", "sort": "in place of Ni", "height_over_the_boundary_A": 2.4, "neighbours": "6 Si at 2.44 to 2.56 Å and 4 Ni at 2.67 to 2.93 Å", "replaces_atom": 184, "counts_as_the_interface": true, "energy_eV": {"r2SCAN": 0.0, "HSE06": 0.0}, "electron_barrier_shift_eV": {"r2SCAN": -0.01, "HSE06": -0.01}}, {"relaxed_in": "r2SCAN", "place": "the interior of NiSi", "sort": "in place of Ni", "height_over_the_boundary_A": 7.4, "neighbours": "6 Si at 2.39 to 2.51 Å and 4 Ni at 2.66 to 2.77 Å", "replaces_atom": 224, "counts_as_the_interface": false, "energy_eV": {"r2SCAN": 0.29}}, {"relaxed_in": "r2SCAN", "place": "the interior of NiSi", "sort": "in place of Ni", "height_over_the_boundary_A": 8.0, "neighbours": "6 Si at 2.39 to 2.52 Å and 4 Ni at 2.66 to 2.77 Å", "replaces_atom": 225, "counts_as_the_interface": false, "energy_eV": {"r2SCAN": 0.27, "HSE06": 0.28}}], "change_in_an_electrons_potential_energy": {"about": "In r²SCAN, with the dopant on that lowest site: the median over the other atoms in slices of 4 Å, against the deep atoms of Si.", "height_over_the_boundary_A": [-29, -26, -22, -18, -14, -10, -5, -2, 2, 6, 10, 14, 16], "eV": [0.0, 0.0, 0.0, 0.0, 0.0, 0.0, 0.0, 0.0, 0.0, 0.01, 0.01, 0.01, 0.01]}, "structures": {"about": "Cartesian positions in Å, both relaxed in r²SCAN. The doped one has the lowest site at the interface, and began from PET-MAD's relaxed structure. Atoms count from 1.", "cell": [[3.8496, 7.6993, 0.0], [-7.6993, 7.6993, 0.0], [0.0, 0.0, 60.9708]], "boundary_z": 37.75, "held_atoms": [1, 2, 9, 10, 17, 18, 25, 26, 33, 34, 41, 42, 49, 50, 51, 52, 53, 54, 55, 56, 57, 58, 59, 60, 204, 205, 206, 207, 220, 221, 222, 223, 236, 237, 238, 239, 252, 253, 254, 255, 268, 269, 270, 271], "clean": ["Si 3.535 7.681 7.873", "Si 0.033 1.907 9.158", "Si -5.745 5.756 10.518", "Si -5.783 7.681 11.877", "Si -0.008 11.530 13.237", "Si -3.854 5.755 14.597", "Si 1.920 9.605 15.958", "Si -1.929 3.830 17.319", "Si -0.315 3.832 7.873", "Si 0.033 5.756 9.159", "Si -5.746 9.605 10.518", "Si 1.917 3.831 11.877", "Si -3.858 7.680 13.237", "Si -3.854 9.605 14.598", "Si -1.929 5.755 15.958", "Si -1.929 7.679 17.318", "Si -0.315 7.681 7.873", "Si 0.033 9.606 9.159", "Si 1.954 5.756 10.518", "Si 1.917 7.681 11.877", "Si -3.858 11.530 13.237", "Si -3.854 13.454 14.597", "Si -1.929 9.605 15.958", "Si -1.929 11.529 17.319", "Si -0.315 11.531 7.873", "Si -3.817 5.756 9.159", "Si -1.896 1.906 10.518", "Si -1.933 3.831 11.877", "Si 3.842 7.680 13.237", "Si -0.005 1.906 14.597", "Si -1.930 13.454 15.958", "Si -5.779 7.679 17.318", "Si -4.165 7.681 7.873", "Si -3.817 9.606 9.159", "Si -1.896 5.756 10.518", "Si -1.933 7.681 11.877", "Si -0.008 3.831 13.237", "Si -0.005 5.755 14.597", "Si -5.779 9.605 15.958", "Si -5.779 11.529 17.319", "Si -4.164 11.531 7.873", "Si -3.816 13.456 9.159", "Si -1.896 9.605 10.518", "Si -1.933 11.530 11.877", "Si -0.008 7.680 13.237", "Si -0.005 9.605 14.598", "Si 1.920 5.755 15.958", "Si 1.920 7.679 17.318", "H 2.062 7.680 7.670", "H -7.448 7.681 6.500", "H 0.252 3.832 6.500", "H -1.788 3.831 7.670", "H -1.788 7.683 7.670", "H 0.252 7.680 6.501", "H -1.788 11.531 7.670", "H -3.599 3.832 6.500", "H -5.638 7.681 7.670", "H -3.597 7.682 6.500", "H -5.637 11.531 7.671", "H -3.597 11.531 6.501", "Si -3.854 15.378 18.679", "Si -0.004 1.904 20.039", "Si -1.928 13.454 21.402", "Si -5.778 7.680 22.763", "Si -0.003 11.527 24.118", "Si -3.856 5.751 25.477", "Si 1.924 9.603 26.849", "Si -1.931 3.830 28.212", "Si -3.853 15.369 29.562", "Si -0.005 3.830 18.680", "Si -0.004 5.755 20.040", "Si -5.779 9.603 21.399", "Si -5.778 11.527 22.759", "Si -3.853 7.681 24.125", "Si -3.852 9.607 25.487", "Si -1.932 5.746 26.836", "Si -1.925 7.673 28.185", "Si -0.009 3.836 29.577", "Si -0.004 7.679 18.678", "Si -0.004 9.603 20.039", "Si 1.921 5.755 21.402", "Si 1.921 7.679 22.764", "Si -3.852 11.526 24.119", "Si -3.852 13.449 25.479", "Si -1.923 9.611 26.846", "Si -1.925 11.536 28.213", "Si -0.003 7.657 29.543", "Si -0.004 11.529 18.680", "Si -3.854 5.755 20.040", "Si 1.921 9.602 21.400", "Si -1.928 3.829 22.758", "Si -3.853 15.379 24.125", "Si -0.003 1.907 25.485", "Si -1.929 13.452 26.841", "Si -5.780 7.679 28.197", "Si -0.003 11.531 29.582", "Si -3.854 7.679 18.678", "Si -3.854 9.603 20.039", "Si -1.929 5.756 21.401", "Si -1.928 7.680 22.763", "Si -0.004 3.827 24.118", "Si -0.004 5.748 25.481", "Si -5.779 9.610 26.848", "Si -5.777 11.531 28.218", "Si -3.848 7.685 29.541", "Si -3.854 11.529 18.680", "Si -3.853 13.454 20.041", "Si -1.929 9.602 21.399", "Si -1.928 11.526 22.758", "Si -0.003 7.679 24.126", "Si 0.000 9.606 25.484", "Si 1.923 5.744 26.839", "Si 1.926 7.666 28.195", "Si -3.847 11.535 29.580", "Si -0.022 1.896 30.914", "Si -5.741 5.768 32.292", "Si -5.772 7.706 33.649", "Si 0.009 11.466 35.071", "Si -4.063 5.712 36.398", "Si -1.727 1.905 37.974", "Si -0.002 5.762 30.946", "Si -5.784 9.593 32.247", "Si -5.773 11.502 33.606", "Si -3.907 7.696 35.088", "Si -3.691 9.689 36.354", "Si -2.002 5.783 37.556", "Si -0.018 9.568 30.900", "Si 1.926 5.772 32.310", "Si 1.911 7.706 33.685", "Si -3.771 11.503 34.866", "Si -3.848 13.397 36.214", "Si -2.267 7.785 38.707", "Si -3.834 5.784 30.920", "Si 1.890 9.587 32.263", "Si -1.997 3.822 33.589", "Si 0.010 0.012 35.015", "Si 0.012 1.956 36.363", "Si -2.168 13.195 37.837", "Si -3.844 9.594 30.916", "Si -1.930 5.791 32.313", "Si -1.928 7.685 33.750", "Si -0.072 3.782 34.877", "Si -0.032 5.691 36.228", "Si -5.747 10.341 37.471", "Si -3.840 13.460 30.950", "Si -1.921 9.555 32.285", "Si -1.840 11.497 33.589", "Si 0.027 7.764 35.120", "Si 0.037 9.645 36.636", "Si 1.928 5.040 37.331", "Ni -5.861 9.662 39.691", "Ni 0.779 4.334 40.373", "Si -3.802 9.717 38.960", "Si -4.628 11.447 40.749", "Ni -2.969 8.458 42.410", "Ni -4.143 10.689 43.003", "Si -5.232 9.022 41.822", "Si 1.263 3.597 43.589", "Ni -0.466 6.515 39.768", "Ni -1.244 9.086 40.318", "Si 1.891 6.129 39.381", "Si 0.825 8.195 40.809", "Ni 2.346 5.218 42.394", "Ni 1.210 7.523 43.044", "Si 0.089 5.824 41.917", "Si -1.030 8.241 43.635", "Ni -2.566 11.567 39.612", "Ni -3.786 13.638 40.447", "Si -0.415 10.983 39.132", "Si -5.179 5.426 40.746", "Ni 0.052 9.830 42.382", "Ni -1.050 12.223 43.012", "Si -2.165 10.650 41.739", "Si -3.324 12.884 43.521", "Ni 2.879 8.185 39.696", "Ni -2.376 2.676 40.278", "Si -6.408 7.429 39.241", "Si -0.033 2.162 40.918", "Ni -6.016 6.835 42.350", "Ni 0.485 1.402 43.096", "Si 3.219 7.462 41.904", "Si -1.842 2.031 43.618", "Ni -3.042 5.229 39.689", "Ni -4.279 7.652 40.189", "Si -1.078 4.114 39.054", "Si -2.252 6.872 41.066", "Ni -0.762 3.649 42.432", "Ni -1.870 5.993 43.142", "Si -2.930 4.332 41.829", "Si -4.090 6.748 43.606", "Ni -1.899 9.864 37.856", "Ni -5.660 9.812 45.120", "Ni 0.883 4.401 45.786", "Si -3.396 9.184 44.576", "Si -4.540 11.441 46.317", "Ni -2.997 8.345 47.832", "Ni -5.662 9.812 50.557", "Ni 0.883 4.413 51.214", "Ni -4.153 10.652 48.504", "Si -3.394 9.131 50.017", "Si -5.266 9.025 47.302", "Si 1.271 3.621 49.037", "Si -4.553 11.446 51.802", "Ni -3.007 8.348 53.259", "Ni -4.162 10.658 53.937", "Si -5.272 9.029 52.725", "Si 1.272 3.640 54.471", "Ni -0.269 6.713 45.117", "Ni -1.424 9.052 45.796", "Si 1.985 6.023 44.569", "Si 0.834 8.346 46.332", "Ni 2.389 5.254 47.828", "Ni -0.272 6.728 50.559", "Ni -1.425 9.032 51.223", "Ni 1.233 7.555 48.509", "Si 1.997 6.041 50.020", "Si 0.123 5.926 47.297", "Si -1.034 8.247 49.049", "Si 0.834 8.366 51.802", "Ni 2.382 5.269 53.259", "Ni 1.227 7.579 53.937", "Si 0.117 5.949 52.725", "Si -1.038 8.259 54.471", "Ni -2.580 11.380 45.085", "Ni -3.731 13.657 45.746", "Si -0.329 10.685 44.543", "Si -1.472 12.988 46.323", "Ni 0.073 9.875 47.836", "Ni -2.580 11.353 50.559", "Ni -3.732 13.654 51.218", "Ni -1.078 12.191 48.509", "Si -0.315 10.665 50.019", "Si -2.190 10.575 47.287", "Si -3.342 12.871 49.044", "Si -1.473 12.986 51.803", "Ni 0.073 9.888 53.259", "Ni -1.082 12.198 53.937", "Si -2.192 10.569 52.725", "Si -3.347 12.879 54.471", "Ni 2.803 8.238 45.111", "Ni -2.222 2.855 45.793", "Si -6.454 7.588 44.573", "Si 0.059 2.181 46.320", "Ni -6.080 6.805 47.826", "Ni 2.806 8.269 50.560", "Ni -2.194 2.874 51.222", "Ni 0.459 1.401 48.505", "Si -6.474 7.587 50.016", "Si 3.204 7.461 47.295", "Si -1.810 2.081 49.048", "Si 0.065 2.207 51.802", "Ni -6.087 6.809 53.259", "Ni 0.458 1.419 53.937", "Si 3.197 7.489 52.725", "Si -1.807 2.100 54.471", "Ni -3.364 5.193 45.120", "Ni -4.494 7.520 45.782", "Si -1.099 4.472 44.618", "Si -2.240 6.822 46.326", "Ni -0.705 3.707 47.825", "Ni -3.352 5.193 50.558", "Ni -4.503 7.495 51.216", "Ni -1.845 6.022 48.505", "Si -1.086 4.501 50.016", "Si -2.967 4.398 47.293", "Si -4.109 6.712 49.042", "Si -2.245 6.828 51.801", "Ni -0.697 3.729 53.259", "Ni -1.852 6.039 53.937", "Si -2.962 4.410 52.725", "Si -4.117 6.719 54.471"], "doped": ["Si 3.535 7.681 7.812", "Si 0.033 1.907 9.097", "Si -5.746 5.756 10.457", "Si -5.785 7.681 11.817", "Si -0.011 11.530 13.177", "Si -3.859 5.755 14.538", "Si 1.916 9.605 15.899", "Si -1.936 3.831 17.261", "Si -0.315 3.832 7.812", "Si 0.033 5.756 9.098", "Si -5.746 9.606 10.457", "Si 1.914 3.831 11.817", "Si -3.861 7.680 13.177", "Si -3.859 9.605 14.538", "Si -1.934 5.755 15.899", "Si -1.935 7.679 17.260", "Si -0.315 7.681 7.812", "Si 0.033 9.606 9.098", "Si 1.953 5.756 10.457", "Si 1.914 7.681 11.817", "Si -3.861 11.530 13.177", "Si -3.859 13.454 14.538", "Si -1.934 9.605 15.899", "Si -1.936 11.530 17.261", "Si -0.315 11.531 7.812", "Si -3.817 5.756 9.097", "Si -1.896 1.906 10.457", "Si -1.935 3.831 11.817", "Si 3.839 7.680 13.177", "Si -0.009 1.906 14.538", "Si -1.934 13.454 15.899", "Si -5.785 7.679 17.260", "Si -4.165 7.681 7.812", "Si -3.817 9.606 9.098", "Si -1.897 5.756 10.457", "Si -1.935 7.680 11.817", "Si -0.011 3.831 13.177", "Si -0.009 5.755 14.538", "Si -5.784 9.605 15.899", "Si -5.785 11.530 17.261", "Si -4.164 11.531 7.812", "Si -3.816 13.456 9.098", "Si -1.897 9.605 10.457", "Si -1.935 11.530 11.817", "Si -0.011 7.680 13.177", "Si -0.009 9.605 14.538", "Si 1.915 5.755 15.899", "Si 1.914 7.679 17.260", "H 2.062 7.680 7.609", "H -7.448 7.681 6.439", "H 0.252 3.832 6.439", "H -1.788 3.831 7.608", "H -1.788 7.683 7.609", "H 0.252 7.680 6.439", "H -1.788 11.531 7.609", "H -3.599 3.832 6.439", "H -5.638 7.681 7.609", "H -3.597 7.682 6.439", "H -5.637 11.531 7.610", "H -3.597 11.531 6.439", "Si -3.861 15.378 18.621", "Si -0.013 1.904 19.982", "Si -1.937 13.454 21.345", "Si -5.788 7.680 22.707", "Si -0.014 11.527 24.062", "Si -3.868 5.751 25.422", "Si 1.911 9.603 26.794", "Si -1.946 3.830 28.158", "Si -3.869 15.369 29.507", "Si -0.011 3.830 18.622", "Si -0.012 5.755 19.983", "Si -5.787 9.602 21.343", "Si -5.788 11.527 22.703", "Si -3.864 7.682 24.069", "Si -3.864 9.608 25.432", "Si -1.945 5.746 26.781", "Si -1.940 7.673 28.131", "Si -0.025 3.836 29.525", "Si -0.011 7.679 18.620", "Si -0.012 9.603 19.981", "Si 1.913 5.755 21.345", "Si 1.911 7.680 22.707", "Si -3.863 11.526 24.063", "Si -3.865 13.448 25.424", "Si -1.936 9.611 26.792", "Si -1.939 11.538 28.159", "Si -0.018 7.658 29.488", "Si -0.011 11.529 18.622", "Si -3.862 5.755 19.983", "Si 1.912 9.602 21.343", "Si -1.939 3.829 22.702", "Si -3.864 15.379 24.070", "Si -0.015 1.907 25.430", "Si -1.941 13.453 26.786", "Si -5.795 7.680 28.143", "Si -0.017 11.532 29.529", "Si -3.861 7.679 18.620", "Si -3.862 9.603 19.982", "Si -1.937 5.756 21.344", "Si -1.938 7.680 22.707", "Si -0.015 3.827 24.062", "Si -0.016 5.748 25.425", "Si -5.791 9.610 26.794", "Si -5.792 11.531 28.165", "Si -3.863 7.686 29.487", "Si -3.861 11.529 18.622", "Si -3.861 13.454 19.984", "Si -1.937 9.602 21.342", "Si -1.938 11.526 22.702", "Si -0.014 7.679 24.070", "Si -0.012 9.607 25.429", "Si 1.910 5.743 26.784", "Si 1.911 7.665 28.140", "Si -3.861 11.537 29.527", "Si -0.042 1.895 30.859", "Si -5.755 5.768 32.241", "Si -5.786 7.708 33.595", "Si -0.007 11.474 35.024", "Si -4.085 5.715 36.355", "Si -1.726 1.917 37.934", "Si -0.019 5.764 30.893", "Si -5.804 9.592 32.189", "Si -5.798 11.500 33.546", "Si -3.925 7.695 35.043", "Si -3.708 9.693 36.305", "Si -2.034 5.786 37.539", "Si -0.035 9.568 30.846", "Si 1.909 5.775 32.258", "Si 1.888 7.708 33.636", "Si -3.797 11.496 34.801", "Si -3.876 13.390 36.137", "Si -2.211 7.825 38.638", "Si -3.849 5.786 30.868", "Si 1.871 9.588 32.212", "Si -2.016 3.826 33.538", "Si -0.006 0.013 34.955", "Si -0.009 1.959 36.301", "Si -2.210 13.182 37.762", "Si -3.860 9.596 30.862", "Si -1.947 5.796 32.263", "Si -1.945 7.690 33.703", "Si -0.091 3.790 34.826", "Si -0.071 5.693 36.192", "Si -5.779 10.370 37.416", "Si -3.855 13.462 30.898", "Si -1.938 9.556 32.232", "Si -1.856 11.496 33.538", "Si 0.007 7.766 35.081", "Si 0.030 9.657 36.595", "Si 1.905 5.065 37.278", "Ni -5.908 9.722 39.648", "Ni 0.781 4.342 40.365", "Si -3.843 9.808 38.872", "Si -4.631 11.473 40.723", "Ni -2.938 8.454 42.407", "Ni -4.126 10.693 42.981", "Si -5.273 9.075 41.825", "Si 1.274 3.603 43.587", "Ni -0.437 6.514 39.746", "Ni -1.212 9.080 40.289", "Si 1.905 6.122 39.346", "Si 0.839 8.189 40.803", "Ni 2.362 5.223 42.390", "Ni 1.223 7.522 43.036", "Si 0.104 5.822 41.914", "Si -1.018 8.235 43.638", "Ni -2.575 11.583 39.576", "Ni -3.772 13.658 40.420", "Si -0.422 10.993 39.106", "Si -5.191 5.369 40.771", "Ni 0.053 9.820 42.378", "Ni -1.047 12.214 43.005", "Si -2.154 10.640 41.710", "Si -3.313 12.892 43.518", "Ni 2.876 8.199 39.665", "Ni -2.390 2.670 40.262", "Si -6.518 7.453 39.071", "Si -0.052 2.175 40.913", "Ni -6.005 6.843 42.349", "Ni 0.469 1.408 43.094", "Si 3.230 7.465 41.882", "Si -1.842 2.033 43.616", "Ni -3.016 5.186 39.678", "Pt -4.305 7.640 40.104", "Si -1.070 4.103 39.033", "Si -2.185 6.848 41.062", "Ni -0.753 3.656 42.441", "Ni -1.864 5.988 43.142", "Si -2.923 4.321 41.825", "Si -4.080 6.751 43.610", "Ni -1.910 9.894 37.814", "Ni -5.655 9.814 45.114", "Ni 0.894 4.404 45.786", "Si -3.393 9.186 44.567", "Si -4.534 11.442 46.315", "Ni -2.995 8.344 47.830", "Ni -5.660 9.813 50.556", "Ni 0.884 4.414 51.212", "Ni -4.149 10.653 48.502", "Si -3.392 9.131 50.016", "Si -5.263 9.026 47.300", "Si 1.275 3.622 49.035", "Si -4.552 11.446 51.802", "Ni -3.007 8.349 53.259", "Ni -4.162 10.658 53.937", "Si -5.272 9.029 52.725", "Si 1.272 3.640 54.471", "Ni -0.262 6.710 45.115", "Ni -1.423 9.050 45.794", "Si 1.995 6.025 44.565", "Si 0.837 8.346 46.331", "Ni 2.395 5.255 47.828", "Ni -0.270 6.728 50.558", "Ni -1.423 9.032 51.222", "Ni 1.236 7.556 48.508", "Si 2.000 6.041 50.019", "Si 0.128 5.926 47.297", "Si -1.032 8.246 49.048", "Si 0.835 8.366 51.802", "Ni 2.382 5.269 53.259", "Ni 1.227 7.579 53.937", "Si 0.117 5.949 52.725", "Si -1.038 8.259 54.471", "Ni -2.575 11.380 45.078", "Ni -3.724 13.658 45.745", "Si -0.325 10.679 44.540", "Si -1.469 12.989 46.323", "Ni 0.075 9.874 47.835", "Ni -2.578 11.353 50.558", "Ni -3.730 13.654 51.218", "Ni -1.075 12.190 48.507", "Si -0.313 10.665 50.018", "Si -2.186 10.575 47.283", "Si -3.337 12.872 49.045", "Si -1.471 12.986 51.804", "Ni 0.073 9.888 53.259", "Ni -1.082 12.198 53.937", "Si -2.192 10.569 52.725", "Si -3.347 12.879 54.471", "Ni 2.807 8.240 45.110", "Ni -2.220 2.854 45.792", "Si -6.451 7.591 44.565", "Si 0.064 2.182 46.318", "Ni -6.076 6.806 47.826", "Ni 2.808 8.270 50.560", "Ni -2.191 2.874 51.221", "Ni 0.462 1.402 48.503", "Si -6.472 7.588 50.016", "Si 3.207 7.462 47.292", "Si -1.808 2.081 49.047", "Si 0.067 2.207 51.802", "Ni -6.087 6.809 53.259", "Ni 0.458 1.419 53.937", "Si 3.197 7.489 52.725", "Si -1.807 2.100 54.471", "Ni -3.363 5.190 45.117", "Ni -4.491 7.522 45.781", "Si -1.093 4.472 44.625", "Si -2.238 6.821 46.323", "Ni -0.702 3.707 47.823", "Ni -3.350 5.193 50.557", "Ni -4.502 7.496 51.216", "Ni -1.842 6.022 48.503", "Si -1.085 4.501 50.014", "Si -2.965 4.397 47.292", "Si -4.106 6.712 49.042", "Si -2.244 6.828 51.801", "Ni -0.697 3.729 53.259", "Ni -1.852 6.039 53.937", "Si -2.962 4.410 52.725", "Si -4.117 6.719 54.471"]}, "run_times": ["r²SCAN relaxation in our DFT code, 24 runs (271 to 272 atoms): 442 to 1,170 s each on 16 vCPUs (AMD EPYC).", "search of the dopant's sites with the learned potential PET-MAD (271 atoms): 1,664 s on 16 vCPUs (AMD EPYC).", "r²SCAN single point in our DFT code, 12 runs (2 to 271 atoms): 3 to 330 s each on 16 vCPUs (AMD EPYC).", "r²SCAN single point in our DFT code, 13 runs (271 to 542 atoms): 319 to 760 s each on 32 vCPUs (AMD EPYC).", "HSE06 single point in our DFT code, 5 runs (271 atoms): 741 to 1,128 s each on 60 vCPUs (Intel Xeon).", "HSE06 single point in our DFT code, 5 runs (271 atoms): 436 to 509 s each on 32 vCPUs (AMD EPYC).", "HSE06 single point in our DFT code (2 atoms): 7 s on 16 vCPUs (AMD EPYC).", "HSE06 single point in our DFT code (8 atoms): 57 s on 16 vCPUs (AMD EPYC).", "r²SCAN relaxation in our DFT code, 3 runs (542 atoms): 796 to 893 s each on 60 vCPUs (AMD EPYC, Intel Xeon).", "r²SCAN band edges of a bulk crystal in our DFT code, 2 runs (2 atoms): 5 s each on 16 vCPUs (AMD EPYC).", "HSE06 band edges of a bulk crystal in our DFT code (2 atoms): 7 s on 16 vCPUs (AMD EPYC)."]}